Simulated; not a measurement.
{"formula": "Rb2KAgF6", "space_group": "I4/m", "property": "orbital make-up of the electronic states", "method": {"name": "r²SCAN, with Löwdin's projections of the states", "program": "our DFT code", "known_error": "In our tests on 61 crystals, our DFT code and VASP agreed within 0.05 eV on a centre and 1 point on a share nine times in ten, but another choice of orbitals often changes a share by 10 to 60% of itself, and typically moves a centre by 0.1 eV, or by 0.3 for an early metal's d and 0.7 for a metal's p."}, "notes": ["Our DFT code projects the states on free atoms' orbitals, made orthogonal by Löwdin's method, and our own script averages over energy, so counts and shares are approximate.", "A shell's centre is the mean energy of the middle 80% of its filled states, over all its element's atoms, and its marks are the means around their 10% and 90% points. Its count includes its share of the bonds, so a formally empty shell has one too.", "What a shell has below the lowest energy that is counted, as in the 2s bands of N, O and F, is left out, so its count can be short.", "Energies are from the valence-band top, and states are counted down to −12 eV, or −17 for Rb 4p and K 3p. A shell may have gaps between its marks, so its centre is a mean and needn't be a level. Weight in a distant band can pull a mark far out, and the centre too.", "The shares of the highest filled and the lowest empty state are means over any states that are degenerate with them. Those within 0.3 eV can differ, since a flatter band nearby can outweigh that state.", "The rest of the states lies in shells that aren't named, such as most elements' outer s, or in no orbital, as between the atoms. Most metals' empty p shells aren't projected on, so their neighbours' counts and shares take in part of that weight.", "These states are calculated without spin–orbit coupling, which would split Rb 4p.", "The remaining notes are on the crystal's structure and ground state.", "r²SCAN can choose the wrong magnetic order, or give one to a crystal that really has none."], "caution": "The crystal's structure or ground state is in some doubt; see the notes after the results.", "values": {"filled_shells": {"Rb 4p": {"electrons_per_atom": 6.0, "centre_eV": -8.16, "lower_mark_eV": -8.3, "upper_mark_eV": -8.1}, "K 3p": {"electrons_per_atom": 6.0, "centre_eV": -10.39, "lower_mark_eV": -10.4, "upper_mark_eV": -10.3}, "Ag 4d": {"electrons_per_atom": 8.9, "centre_eV": -3.49, "lower_mark_eV": -5.3, "upper_mark_eV": -0.7}, "F 2p": {"electrons_per_atom": 5.7, "centre_eV": -2.13, "lower_mark_eV": -4.1, "upper_mark_eV": -1.2}}, "shares_within_0.3_eV_of_the_valence_band_top_percent": {"F 2p": 61, "Ag 4d": 37, "the rest": 3}, "shares_within_0.3_eV_of_the_conduction_band_bottom_percent": {"F 2p": 49, "Ag 4d": 48, "the rest": 3}, "shares_of_the_highest_filled_state_percent": {"F 2p": 61, "Ag 4d": 37, "the rest": 2}, "shares_of_the_lowest_empty_state_percent": {"F 2p": 48, "Ag 4d": 48, "the rest": 4}}, "structure": {"cell": {"a": 6.327, "c": 9.206}, "sites": [["Rb", "4d", 0, 0.5, 0.25], ["K", "2a", 0, 0, 0], ["Ag", "2b", 0, 0, 0.5], ["F", "4e", 0, 0, 0.274], ["F", "8h", 0.2171, 0.3347, 0]], "relaxed_in": "r²SCAN", "starting_structure": "a calculated one, made by putting other elements into a structure from the Materials Project or the Crystallography Open Database and relaxing it with the learned potential PET-OMat"}, "ground_state": {"method": "r²SCAN", "program": "our DFT code", "energy_above_hull_meV_per_atom": 0, "magnetic_order": "antiferromagnetic"}, "notes_on_the_results": {"notes": ["The highest energy at which Rb 4p holds most of the states is −8.06 eV, and the next band begins 2.45 eV above that. The highest energy at which K 3p holds most of the states is −10.36 eV, and the next band begins 2.00 eV above that.", "The remaining notes are on the crystal's structure and ground state.", "Without a U, the gap in r²SCAN of a compound with moments on an open d shell can be several times too narrow."]}, "run_times": {"this_property": ["Our DFT code, r²SCAN single point with density of states (20 atoms, 75 k-points, 660-point k-mesh for the density of states, spin-polarised): 1.9 min on 16 vCPUs (AMD EPYC)."]}}